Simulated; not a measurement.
{"film": "amorphous SiOₓ with x = 1.5", "guest": "Bi", "charge": "0", "method": "Plane-wave PAW DFT in our DFT code, at Γ, in fixed periodic cells with one added atom of the guest. Many starts were proposed by a learned potential, and r²SCAN found every structure here, with a cutoff of 330 eV, coarse grids and a held total spin. Energies are single points at those structures, with a free spin and the program's search for lower electronic states, in r²SCAN, r²SCAN+rVV10 and PBEsol at 570 eV, and in HSE06 and DD-PBE0 at 510 eV. (The cutoffs are smooth, and the program's warnings quote their upper ends, 10% higher.) Another method may prefer another site, spin or path than r²SCAN's. DD-PBE0 is PBE0 with 1/ε∞ of exact exchange, here 0.39. A full shell with a wide gap was tested for a magnetic state only in r²SCAN. There is no spin–orbit coupling, and no thermal or zero-point term. A cell's highest filled and lowest empty Kohn–Sham levels are given where they lie at the guest, shifted for its images, which can put them outside the gap.", "cells": "The film is modelled by 5 periodic cells, with no surface, which were chosen from 12 for a low energy and a wide gap. Each was built from chosen groups, with no dangling bond, by Wooten, Winer and Weaire's bond switching on our own rough springs, at a chosen 2.2 g/cm³, so its chemistry is assumed, and a deposited film has more defects. The learned potential PET-MAD-S 1.6 then relaxed each, with or without a brief anneal, and kept whichever of 60 or more local disturbances lowered it, and r²SCAN+rVV10 relaxed it to zero stress. This record uses 2 of them.", "check_against_measurements": "This film and charge haven't been checked. In the method's main check, which it missed, singly charged ions' barriers in SiO₂ and As₂Se₃ were about a quarter too low. Six looser comparisons were from 56% too low to 31% too high, and four disputed or doubtful measurements were missed by factors of 2 to 9.", "known_errors": "Cells' barriers scatter by a median 21% of their mean. A missed chain leaves a barrier too high, and a missed site too low. Searched twice as hard from another seed, 11 barriers under 2.8 eV moved by a mean of 7% (37% at worst). Higher ones are usually too high: 11 moved by a mean of 12% (39% at worst), mostly downwards. The RPA, at r²SCAN's structures, differed from 113 full shells' barriers by a mean of 4%, and VASP's r²SCAN from 14 barriers by 1%. In cells four times as large, 9 barriers at charge +1 moved by a mean of 1.4%, and 3 other saddles weren't found again. Real films have rarer and deeper traps, and other defects, than a few small cells do.", "film_alone": {"atoms_in_a_cell": {"Si": 44, "O": 66}, "density_g_per_cm3": 2.22, "r²SCAN_permittivity_at_Γ_as_a_median_of_three_cells": {"static": 4.45, "optical": 2.58}, "gap_at_Γ_eV": {"r²SCAN": 3.25, "r²SCAN+rVV10": 3.2, "PBEsol": 2.83, "HSE06": 4.02, "DD-PBE0": 5.84}}, "definitions": "A cell's barrier is the highest top on the lowest chain of hops found that takes the guest from its lowest site to a site at least 10 Å away, and counts from the lowest site. The search, in r²SCAN, pulled the guest from the low sites in many directions, ran elastic bands between some of them, converged the saddles that mattered, and relaxed to both sides of each. The other methods were run only at the first site and r²SCAN's one or two highest tops, so they can miss their own highest. It's that atom's own barrier, with no field and no other defect. The charge is the whole cell's, and the barrier has no correction for its images. The film's strain energy is that of its atoms as they stand, with the guest taken away, over the untouched film. Its lasting change compares the last site with the first, each emptied and relaxed. Two of the film's atoms count as bonded up to 0.33 Å over their covalent radii's sum, unless both are Si, Ge, B or P and they share two or more N, O or C neighbours. A bond is listed as broken or made only if their distance also changes by over 0.5 Å, and a metal's contacts with metals, Si or Ge aren't listed.", "this_charge's_mean_energy_over_the_stablest_at_mid-gap_eV": {"r²SCAN": 0.0, "HSE06": 0.0}, "mean_barrier_eV": {"r²SCAN+rVV10": 2.46, "PBEsol": 2.29, "HSE06": 2.49, "DD-PBE0": 2.49}, "methods_spread_percent_of_r²SCAN's": 8, "methods_agree_on_the_cells'_order": true, "rates": {"about": "log₁₀ of the rate a second of such a move, from each method's mean barrier, with an assumed prefactor of 10¹³ a second, no field, and the film and the charge unchanged. An error of 0.2 eV is 1.5 powers of ten at 400 °C.", "100 °C": {"r²SCAN": -20.4, "r²SCAN+rVV10": -20.2, "PBEsol": -17.9, "HSE06": -20.6, "DD-PBE0": -20.6, "r²SCAN's_slowest_and_fastest_cells": [-25.4, -15.4]}, "400 °C": {"r²SCAN": -5.5, "r²SCAN+rVV10": -5.4, "PBEsol": -4.1, "HSE06": -5.6, "DD-PBE0": -5.6, "r²SCAN's_slowest_and_fastest_cells": [-8.3, -2.8]}}, "by_cell": {"cell 1": {"search": "18 paths that a learned potential proposed, 188 pulls and 5 bands met 16 sites and 20 converged saddles, in 7,799 force calls, until nothing was left to try.", "barrier_eV": {"r²SCAN+rVV10": 2.82, "PBEsol": 2.34, "HSE06": 2.85, "DD-PBE0": 2.94}, "r²SCAN": {"lowest_site": {"film's_bonds_changed": "none", "neighbours_Å": "none (the nearest is O at 3.12)", "cell's_moment_μB": 3.0, "guest's_Hirshfeld_moment_μB": 2.31, "highest_filled_level": {"over_the_film's_valence_edge_eV": 1.14, "share_on_the_guest": 0.7}, "lowest_empty_level": {"over_the_film's_valence_edge_eV": 2.69, "share_on_the_guest": 0.51}, "film's_strain_energy_eV": 0.07, "atoms_within_3.6_Å_of_the_guest_xyz": "O -1.69 -1.95 -1.75; O -1.80 1.91 -1.93; O 0.43 2.08 2.58; O 3.18 0.59 -0.97; O 2.08 -2.57 1.13; O 2.57 2.19 0.97"}, "highest_top": {"distance_from_the_lowest_site_Å": 5.5, "film's_bonds_changed_since_then": "none", "neighbours_Å": "O 2.70, Si 2.98", "cell's_moment_μB": 3.0, "guest's_Hirshfeld_moment_μB": 1.95, "highest_filled_level": {"over_the_film's_valence_edge_eV": 1.82, "share_on_the_guest": 0.5}, "lowest_empty_level": {"over_the_film's_valence_edge_eV": 2.95, "share_on_the_guest": 0.63}, "film's_strain_energy_eV": 1.05}, "hops": [{"top_eV": 1.22, "neighbours_at_the_top_Å": "none (the nearest is O at 2.89)", "next_site_eV": 0.64, "neighbours_there_Å": "none (the nearest is O at 2.98)", "guest_moves_Å": 4.9, "film's_largest_move_Å": 0.3}, {"neighbours_at_the_top_Å": "O 2.70, Si 2.98", "next_site_eV": 0.24, "neighbours_there_Å": "none (the nearest is O at 3.24)", "guest_moves_Å": 6.4, "film's_largest_move_Å": 0.2}, {"top_eV": 2.24, "neighbours_at_the_top_Å": "Si 2.81", "next_site_eV": 0.67, "neighbours_there_Å": "none (the nearest is O at 2.96)", "guest_moves_Å": 6.0, "film's_largest_move_Å": 0.3}], "film's_bonds_changed_at_the_end": "none", "lasting_change_in_the_film_eV": 0.0}}, "cell 2": {"search": "135 pulls and 9 bands met 34 sites and 8 converged saddles, in 4,819 force calls, of which the last 3,786 gained little or nothing.", "barrier_eV": {"r²SCAN": 2.11, "r²SCAN+rVV10": 2.1, "PBEsol": 2.24, "HSE06": 2.13, "DD-PBE0": 2.03}, "r²SCAN": {"lowest_site": {"film's_bonds_changed": {"broken": {"Si–Si": 1}}, "neighbours_Å": "Si 2.65, Si 2.65", "cell's_moment_μB": 1.0, "guest's_Hirshfeld_moment_μB": 0.67, "highest_filled_level": {"over_the_film's_valence_edge_eV": 0.39, "share_on_the_guest": 0.48}, "lowest_empty_level": {"over_the_film's_valence_edge_eV": 1.62, "share_on_the_guest": 0.54}, "film's_strain_energy_eV": 2.71, "atoms_within_3.6_Å_of_the_guest_xyz": "Si 1.16 0.81 2.24; Si 2.17 -1.51 -0.17; O -3.00 0.47 1.40; O 0.68 -0.48 -3.31; O -0.02 -2.97 1.73; O 2.55 -1.53 -1.77; O 0.34 3.46 0.56; O 0.27 0.41 3.56"}, "highest_top": {"distance_from_the_lowest_site_Å": 6.3, "film's_bonds_changed_since_then": {"made": {"Si–Si": 1}}, "neighbours_Å": "none (the nearest is O at 2.79)", "cell's_moment_μB": 3.0, "guest's_Hirshfeld_moment_μB": 2.12, "highest_filled_level": {"over_the_film's_valence_edge_eV": 1.65, "share_on_the_guest": 0.59}, "lowest_empty_level": {"over_the_film's_valence_edge_eV": 2.53, "share_on_the_guest": 0.53}, "film's_strain_energy_eV": 0.54, "atoms_within_3.6_Å_of_the_guest_xyz": "O -0.68 -0.69 2.62; O -1.01 -0.01 -2.60; O -1.65 -2.19 -1.15; O -0.41 2.52 -1.80; O 0.60 3.07 0.71; O 1.42 -2.21 1.94; Si 0.88 -1.10 2.95; O 1.74 0.26 2.91; Si -1.72 -1.50 -2.60; Si 0.84 -3.31 0.88; Si -1.14 1.60 -2.95; Si -0.42 3.49 -0.49"}, "hops": [{"top_eV": 1.23, "neighbours_at_the_top_Å": "Si 2.78, Si 2.99", "next_site_eV": 0.83, "neighbours_there_Å": "O 2.47", "guest_moves_Å": 0.8, "film's_largest_move_Å": 1.4}, {"top_eV": 2.11, "neighbours_at_the_top_Å": "none (the nearest is O at 2.79)", "next_site_eV": 1.18, "neighbours_there_Å": "O 2.46", "guest_moves_Å": 10.3, "film's_largest_move_Å": 0.6, "lesser_sites_passed": 4}], "film's_bonds_changed_at_the_end": {"made": {"Si–Si": 1}}, "lasting_change_in_the_film_eV": 0.0}}}, "doubts": ["Some of these results are doubtful; see the notes after them."], "notes_on_the_results": {"doubts": ["At the highest top in cell 1, in r²SCAN, r²SCAN+rVV10, PBEsol, HSE06 and DD-PBE0, much of the spin lies in the film, away from the guest.", "At the highest top in cell 2, in r²SCAN, r²SCAN+rVV10, PBEsol, HSE06 and DD-PBE0, much of the spin lies in the film, away from the guest.", "At the highest top in cell 2, the state in r²SCAN, r²SCAN+rVV10, PBEsol, HSE06 and DD-PBE0 has a moment of about 3 μB, but the structure was found with 1."]}, "run_times": ["further relaxations at one charge, in r²SCAN at the searches' cutoff, in our DFT code, 2 runs (111 atoms): 125 to 187 s each on one H100.", "a stretch of the search for hops, in r²SCAN at the searches' cutoff, in our DFT code, 3 runs (111 atoms): 485 to 1,243 s each on one H100.", "searches for saddles and their ends with a learned potential, and not DFT, 2 runs (111 atoms): 272 to 274 s each on one shared H100.", "saddles from proposed paths, in r²SCAN at the searches' cutoff, in our DFT code (111 atoms): 557 s on one H100.", "bands that could complete a lower chain, in r²SCAN at the searches' cutoff, in our DFT code, 2 runs (111 atoms): 26 to 207 s each on one H100.", "single points in r²SCAN, with the search for lower states, in our DFT code, 4 runs (110 to 111 atoms): 111 to 1,101 s each on 8 vCPUs (AMD EPYC 9755).", "single points in r²SCAN, then r²SCAN+rVV10, then PBEsol, with the search for lower states, in our DFT code, 4 runs (111 atoms): 230 to 601 s each on 8 vCPUs (AMD EPYC 9755).", "single points in HSE06, then DD-PBE0, with the search for lower states, in our DFT code, 4 runs (111 atoms): 30 to 32 s each on one H100.", "relaxations of the film with the guest taken out, in r²SCAN at the searches' cutoff, in our DFT code, 2 runs (110 atoms): 230 to 292 s each on 4 vCPUs (AMD EPYC 9755)."]}